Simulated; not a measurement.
{"formula": "ScSi", "space_group": "Pnma", "property": "plasma frequency and Fermi velocity", "method": {"name": "r²SCAN", "program": "The DFT code and BoltzTraP2 26.3.1", "known_error": "In our tests on 28 metals, its plasma frequencies missed the measured ones by 13% in the median and were mostly too high, most of all in the magnets Fe and FeSn, at 1.7 and 2.6 times the measured."}, "notes": ["BoltzTraP2 interpolated the bands from 245 irreducible k-points. The sums over the Fermi surface are at 300 K, without spin–orbit coupling. The plasma frequency is Drude's, unscreened. All electrons are taken to have one mean free path λ, which isn't calculated. Correlations that make electrons heavier are left out."], "structure": {"cell": {"a": 7.393, "b": 3.662, "c": 5.336}, "sites": [["Sc", "4c", 0.1803, 0.25, 0.1178], ["Si", "4c", 0.0396, 0.25, 0.6368]], "relaxed_in": "r²SCAN", "starting_structure": "a calculated one from the Alexandria database"}, "values": {"plasma_frequency_eV": 3.71, "rms_fermi_velocity_1e5_m_per_s": 4.6, "resistivity_times_mean_free_path_1e-16_ohm_m2": 16.8, "lowest_plasma_frequency_eV": 2.31, "highest_plasma_frequency_eV": 5.33, "resistivity_times_mean_free_path_along_best_axis_1e-16_ohm_m2": 8.29, "resistivity_times_mean_free_path_along_worst_axis_1e-16_ohm_m2": 40.2}, "ground_state": {"method": "r²SCAN", "program": "dft", "energy_above_hull_meV_per_atom": 6, "magnetic_order": "none"}, "notes_on_the_results": {"notes": ["The plasma frequency is 5.33 eV along b, 2.73 along c and 2.31 along a, with a root mean square of 3.71. On their own k-mesh, these sums have 0.45 states per eV and atom at the Fermi level.", "The resistivity times λ is 8.29 × 10⁻¹⁶ Ω m² along b, 30.3 along c and 40.2 along a, with a harmonic mean of 16.8.", "The remaining notes are on the crystal's structure and ground state.", "The crystal lies 6 meV per atom above another structure of this formula, one from the Materials Project in space group Cmcm."]}, "run_times": {"this_property": ["r²SCAN single point with band energies (8 atoms, 320 k-points, bands at 99 k-points): 13 s on 4 vCPUs (AMD EPYC).", "r²SCAN single point with band energies, 2 runs (8 atoms, 320 k-points): 8 s (bands at 245 k-points) and 8 s (bands at 320 k-points) on 16 vCPUs (AMD EPYC).", "BoltzTraP2, band interpolation and Boltzmann transport, 2 runs (8 atoms, 5 bands): 2 s (245 irreducible k-points) and 3 s (99 irreducible k-points) on 4 vCPUs (Intel Xeon).", "Together these used 5.5 vCPU-minutes."]}}